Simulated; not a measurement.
{"formula": "Na3PaNp2N6", "space_group": "C2/m", "property": "Mössbauer parameters", "of": {"nucleus": "237Np"}, "method": {"name": "r²SCAN", "program": "dft", "known_error": "In our tests its isomer shifts missed 6 measured ones by 6 mm/s on average, of a range of 92."}, "notes": ["The parameters are for atoms at rest. They are calculated with harder PAW data than usual. Velocities are for the γ ray of 59.54 keV. The coupling is eQVzz, for the ground level's tabulated quadrupole moment Q of +3886 mb (Stone, IAEA, INDC(NDS)-0833, 2021).", "The isomer shift is against NpAl₂, from the density at the nucleus by a straight line that is fitted to the measured shifts of 6 sites. So few sites, of which only one is in a metal, make the known error itself unsure. The one of Np(VI) was missed by 16 mm/s when it was left out of the fit. We haven't compared this nucleus's calculated couplings with measured ones.", "Spin–orbit coupling is left out, which can move the gradients at and beside Pa and Np. In our tests it moved some heavy elements' by next to nothing, and Bi's in Bi₂Se₃ by over half.", "The gradients are those of the magnetic state, whose order, uneven filling of the orbitals or slight distortion can give a site a gradient or an asymmetry that the structure's symmetry forbids.", "The remaining notes are on the crystal's structure and ground state.", "Few compounds of Pa have been made, so a missing competing phase is likelier than usual.", "A partly filled 5f shell has several states in r²SCAN, and a calculation can end in one that is up to 0.1 eV per atom above the lowest, with another gap and another ranking of the magnetic orders.", "The ground state's moments on neptunium are the spins alone, without the orbital moments that spin–orbit coupling brings. The real moments on neptunium, and their order, may be quite different, or they may vanish.", "r²SCAN puts the filled 5f levels of neptunium too high and the empty ones too low, so the real gap may be much wider than r²SCAN's.", "The ground state's two gaps alone don't show whether spin–orbit coupling has inverted the bands.", "With spin–orbit coupling a gap in r²SCAN is usually too narrow, unless the bands are inverted, so it needn't be nearer the real one than the gap without.", "r²SCAN can choose the wrong magnetic order, or give one to a crystal that really has none."], "caution": "The crystal's structure or ground state is in some doubt; see the notes after the results.", "structure": {"cell": {"a": 14.554, "b": 3.627, "c": 7.111, "beta": 102.93}, "sites": [["Na", "2a", 0, 0, 0], ["Na", "4i", 0.3291, 0, 0.663], ["Pa", "2c", 0, 0, 0.5], ["Np", "4i", 0.3314, 0, 0.1674], ["N", "4i", 0.1491, 0, 0.6094], ["N", "4i", 0.1891, 0, 0.0667], ["N", "4i", 0.4777, 0, 0.2718]], "relaxed_in": "r²SCAN", "starting_structure": "a calculated one from the Alexandria database"}, "values": {"sites": {"Np": {"isomer_shift_mm_per_s": -24, "quadrupole_coupling_mm_per_s": null}}}, "ground_state": {"method": "r²SCAN", "program": "dft", "energy_above_hull_meV_per_atom": 4, "magnetic_order": "ferromagnetic", "kind_of_order_is_decided_in_this_method": false}, "notes_on_the_results": {"notes": ["At Np the calculation gives a quadrupole coupling eQVzz of +122.87 mm/s, from Vzz = +62.8 at 51° to its shortest bond (to N) and η = 0.05, with Vzz in 10²¹ V/m².", "No quadrupole coupling is given as a value, since the f shell may be partly filled, and this calculation can't be relied on for which of its orbitals are filled.", "No hyperfine field is given, since at Np it usually comes mostly from the 5f electrons' orbital moment, which needs spin–orbit coupling.", "The remaining notes are on the crystal's structure and ground state.", "The magnetic order is undecided, since the lowest states are too close to rank with confidence.", "The gap depends on the order: in r²SCAN and on the same k-points, another state, with opposed spins and no net moment, has a gap that is 0.12 eV wider."]}, "run_times": {"this_property": ["r²SCAN single point with electric field gradients (12 atoms, 288 k-points, spin-polarised, 800 eV cutoff): 2.7 min on 16 vCPUs (Intel Xeon)."]}}